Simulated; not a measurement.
{"formula": "HfTi2In", "space_group": "P4/mmm", "property": "magnetic moments under pressure", "method": {"name": "r²SCAN, from cells of slightly less and more volume with the shape and atoms relaxed, at 0 K", "program": "dft", "known_error": "In our tests of r²SCAN on three strongly magnetic metals, the net moment's fall with pressure was within 12% of the measured one in two of them, but three times too small in YFe₂, and in 29 crystals whose d ln m/d ln V was 1 or more, another meta-GGA found no magnetic order in half, and typically differed by a factor of two in the rest."}, "notes": ["The values leave out spin–orbit coupling.", "The remaining notes are on the crystal's structure and ground state.", "r²SCAN can give a metal moments that are too large, or that the real one lacks, and can choose the wrong order."], "structure": {"cell": {"a": 4.323, "c": 4.154}, "sites": [["Hf", "1a", 0, 0, 0], ["Ti", "2e", 0, 0.5, 0.5], ["In", "1c", 0.5, 0.5, 0]], "relaxed_in": "r²SCAN", "starting_structure": "a calculated one from the Alexandria database"}, "values": {"log_moment_slope_with_log_volume": 2.11, "hydrostatic_bulk_modulus_GPa": 102}, "ground_state": {"method": "r²SCAN", "program": "dft", "energy_above_hull_meV_per_atom": 14, "magnetic_order": "antiferromagnetic"}, "notes_on_the_results": {"notes": ["With 2% less and more volume (steps of 0.02 in ln V), and the shape and atoms relaxed, in the same magnetic order, the pressure changes by +2.12 and −1.96 GPa, which is a bulk modulus of 102 GPa. Each 1% of volume changes a by 0.33% and c by 0.34%.", "The integral of the spin density's size, which is 0.60 μB per atom, changes by −4.26% when squeezed and by +4.18% when stretched, so d ln m/d ln V is 2.11."]}, "run_times": {"this_property": ["r²SCAN relaxation in a fixed cell, 7 runs (8 atoms, 576 k-points, spin-polarised, 1 step): 15 to 19 s each on 16 vCPUs, summing to 2.0 min."]}}